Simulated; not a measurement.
{"formula": "EuOs4Sb12", "space_group": "Im-3", "property": "a calculation that gave no result", "of": "relaxed structure and ground state", "method": {"name": "vdW-DF-cx", "program": "VASP 6.6.1", "in_general": "The crystal is relaxed with density functional theory in VASP, a plane-wave PAW code, using vdW-DF-cx, a nonlocal van der Waals functional, with spin. DFT starts from a learned potential's guess (PET-MAD or PET-OMat) where that lies near the starting structure, and from the starting structure too where the guess goes far. A few collinear magnetic orders are tried wherever a moment survives, and the relaxation keeps the starting symmetry unless such an order lowers it. All this is at 0 K, for perfectly ordered crystals, without zero-point energy, spin–orbit coupling or a Hubbard U. VASP gives the energies, forces and stresses, and our own optimiser moves the atoms and the cell, with the stress corrected for the finite cutoff."}, "notes": ["Its times may leave out other runs that it had begun."], "structure": {"relaxed_in": null, "starting_structure": "a calculated one from the Materials Project", "before_relaxation": {"space_group": "Im-3", "cell": {"a": 9.659}, "sites": [["Eu", "2a", 0, 0, 0], ["Os", "8c", 0.25, 0.25, 0.25], ["Sb", "24g", 0, 0.1569, 0.3396]]}}, "notes_on_the_results": {"notes": ["The electrons did not reach self-consistency."]}, "run_times": {"this_calculation": ["VASP, vdW-DF-cx single point, 7 runs (spin-polarised): from 3.4 min (17 atoms, 4×4×4 k-mesh, light settings) to 99 min (34 atoms, 32 k-points, light settings) on 32 vCPUs, summing to 3.2 h.", "The learned potential PET-OMat, finite-difference Hessian to precondition DFT's relaxation (17 atoms): 9 s on 4 vCPUs (Intel Xeon).", "VASP, vdW-DF-cx relaxation (17 atoms, 4×4×4 k-mesh, spin-polarised, 4 steps): 13 min on 32 vCPUs (AMD EPYC).", "VASP, vdW-DF-cx single point, unfinished (68 atoms, 16 k-points, spin-polarised, light settings): 10 h on 32 vCPUs (Intel Xeon).", "VASP, vdW-DF-cx single point with band energies, with its SCF unconverged, 2 runs (17 atoms, 108 k-points, spin-polarised): 22 to 57 min each on 32 vCPUs (Intel Xeon).", "VASP, check of an input that wasn't run, unfinished: 1 s on 32 vCPUs (Intel Xeon).", "Together these used 471 vCPU-hours."]}}